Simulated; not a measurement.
{"series": "Exchange of hydroxide, oxide or water for NH₂OH, to give Ti(IV) with 1 × hydroxylamine, at a net charge of q", "what_changes": "the net charge q, by protons", "about": "These values are gathered from the members' own records, and the series may have further members that aren't given here. A pair of members is compared in the methods that have both. The methods disagree on it if two put it in opposite orders, each by more than any stated margin, and it's otherwise too close to tell if one is within that margin. Signs are counted likewise. A percentage is null where the mean size is within the margin. Agreement between methods doesn't show that they're right.", "quantities": [{"quantity": "log₁₀ K of exchange, with 12 outer waters", "methods_and_checks": ["Single points in def2-TZVPD and SMD water, with any CCSD(T) in a local approximation (DLPNO) and near its basis limit, on B3LYP-D4's structures and vibrations of the lowest forms that a learned potential proposed, at 25 °C. Any CCSD(T) has ωB97M-V's outer waters. All methods share their arrangements, which scatter by about 6 kJ/mol a solute, so small differences between members may be chance. We found too few measured constants of this sort to check it. As a rough guide, this is the check of our binding constants. Against 553 binding constants that were measured, or follow from measured constants, ωB97M-V's values with 12 outer waters were 2.5 powers of ten off on average (50% of their mean size), with a mean error of +1.8.", "The local approximation can err more for a metal's oxo ions than for other species. On seven such reactions it was within 0.04 eV of canonical CCSD(T) for four, and off by 1.0, 2.2 and 2.3 powers of ten for the rest, the last being for HMnO₄'s pKa with no outer waters, which it puts at −2.0 against the canonical −4.3 (about 50% off)."], "members": [{"member": "q = +2", "note": "[TiO(H₂O)₅]²⁺ + NH₂OH ⇌ [Ti(NH₂O)(OH)(H₂O)₄]²⁺ + H₂O. Its record lists a doubt.", "ωB97M-V": 6.4, "PBE0-D3(BJ)": 6.7, "r²SCAN-D4": 8.6}, {"member": "q = 0", "note": "[Ti(OH)₄(H₂O)₂] + NH₂OH ⇌ [Ti(NH₂O)(OH)₃(H₂O)] + 2 H₂O.", "ωB97M-V": 5.9, "PBE0-D3(BJ)": 7.5, "r²SCAN-D4": 6.1, "CCSD(T)": 6.5}]}, {"quantity": "log₁₀ K of exchange, with no outer waters", "methods_and_checks": ["Single points in def2-TZVPD and SMD water, with any CCSD(T) in a local approximation (DLPNO) and near its basis limit, on B3LYP-D4's structures and vibrations of the lowest forms that a learned potential proposed, at 25 °C. Each species' form was chosen by ωB97M-V, allowing for outer waters, and so needn't be its lowest without them, or in another method. We found too few measured constants of this sort to check it. As a rough guide, this is the check of our binding constants. Against 553 binding constants that were measured, or follow from measured constants, ωB97M-V's values with no outer waters were 9.3 powers of ten off on average (185% of their mean size), with a mean error of +9.3.", "The local approximation can err more for a metal's oxo ions than for other species. On seven such reactions it was within 0.04 eV of canonical CCSD(T) for four, and off by 1.0, 2.2 and 2.3 powers of ten for the rest, the last being for HMnO₄'s pKa with no outer waters, which it puts at −2.0 against the canonical −4.3 (about 50% off)."], "members": [{"member": "q = +2", "note": "[TiO(H₂O)₅]²⁺ + NH₂OH ⇌ [Ti(NH₂O)(OH)(H₂O)₄]²⁺ + H₂O. Its record lists a doubt.", "ωB97M-V": 7.9, "PBE0-D3(BJ)": 9.7, "r²SCAN-D4": 11.6, "LC-ωPBE-D3(BJ)": 7.9}, {"member": "q = 0", "note": "[Ti(OH)₄(H₂O)₂] + NH₂OH ⇌ [Ti(NH₂O)(OH)₃(H₂O)] + 2 H₂O.", "ωB97M-V": 7.5, "PBE0-D3(BJ)": 9.0, "r²SCAN-D4": 8.3, "LC-ωPBE-D3(BJ)": 9.1, "CCSD(T)": 8.1}]}, {"quantity": "the product's shortest bond from the centre to that ligand, in Å", "methods_and_checks": ["B3LYP-D4 in C-PCM water, with no outer waters. Each species' form was chosen by ωB97M-V, allowing for outer waters, and so needn't be its lowest without them, or in another method."], "members": [{"member": "q = +2", "note": "In [Ti(NH₂O)(OH)(H₂O)₄]²⁺.", "B3LYP-D4": 1.884}, {"member": "q = 0", "note": "In [Ti(NH₂O)(OH)₃(H₂O)].", "B3LYP-D4": 1.905}]}]}